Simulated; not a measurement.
{"what": "Modifying a surface, as before an etch: added I, on bare W(110)", "coverage": "3 I atoms in the cell, which is 3.5 per nm², or 1/4 for each (1×1) cell of the unreconstructed face", "series": "The coverage changes, through 1, 3, 4, 6 and 9 in the cell.", "method": "Plane-wave PAW DFT in our DFT code, with a smooth cutoff centred on 570 eV, a shifted 4×4 mesh, a dipole correction, and Gaussian smearing of 0.2 eV, extrapolated to zero. Slabs and gases were relaxed in r²SCAN+rVV10. RPBE and rev-vdW-DF2 are single points on the r²SCAN+rVV10 structures and lattice, and of those only rev-vdW-DF2 has dispersion. The cell keeps the untreated lattice, so a modified layer can be strained. Energies have no zero-point, thermal or spin–orbit terms, and none is a barrier. Each slab's energy had a search for lower electronic states, spin-polarised ones included. Each gas is the lowest of a few shapes, in each functional's own lowest spin, which needn't be the measured ground state.", "starting_surface": "W₆₀, over 84.8 Å². The slab was cut from the bulk crystal, with 5 atomic layers. The lowest 2 are held at the bulk's places.", "search": "Basin hopping with short anneals, on the learned potentials PET-MAD-XS and PET-MAD-S (1.6), which have no spin, tried 7,835 structures, with the added atoms on the surface, in its bonds and beneath it. The lowest structures with other added elements were also tried here, first on a learned potential. The surface's own atoms could move, but none was added or lost. A structure didn't count if a molecule had come off, if two like added atoms had bonded, if one lay among the held atoms, or if it stood over 6 Å above the starting top. DFT calculated 12 of them and relaxed 6, with PET-MAD-S choosing the optimiser's steps. DFT ranked them without spin, apart from the few that had a search for lower states. The lowest in this cell needn't be the real surface's form, nor one that it can reach.", "known_errors": "This kind's check against measurements passed for structures, and missed for energies and levels. In r²SCAN+rVV10, 25 bond lengths of adatoms on metals, Si and Ge were off by a mean 1.3% (0.03 Å), and the commonest site was right in all 30 layers, though for I on Ni(100) the lowest structure was a rebuilt one, and not the measured overlayer. It overbound H, O, Cl and I on metals by a mean 12% of the bond to the free atom (0.41 eV in 14 cases, against a mark of 8%), and by 28% in the four with a halogen. On those 14, rev-vdW-DF2 erred by 12% and RPBE by 5%. They take the lowest calculated coverage, which can be below the measured one. In r²SCAN+rVV10, eight changes of a work function, ionisation energy or electron affinity were off by a mean 38% (0.51 eV, against a mark of 25%), and 11 of 12 measured signs were right. The largest error was 87% (2.6 eV), for O on diamond, where the search found a rebuilt layer that the real surface needn't have. Against nine measured enthalpies of reactions among main-group gases, the bare electronic energies were off by a mean 2% (0.16 eV) in r²SCAN+rVV10, 8% in RPBE, 5% in rev-vdW-DF2 and 2% in HSE06. Against four of tungsten's fluorides, which also lack spin–orbit coupling, r²SCAN+rVV10 overbound by a mean 7% (0.9 eV). Removal energies haven't been checked against measurements, and aren't etch rates. They can jump by several eV between coverages, with how well the hole heals. Of about 1,600 whose remaining atoms another calculation also reached, a fifth were over 10% lower with the rest in its lowest known form. RPBE's removal energies can be far below the others'. In one test each on Si, TiN and HfO₂, relaxing the slabs in RPBE at its own volume raised them by 1, 5 and 19% (up to 0.65 eV), which closed under a fifth of that difference. A second search, twice as hard and from another seed, ended over 0.05 eV a cell above or below the first in 3 of 78 plain overlayers, and in 33 of 76 rebuilt layers. Those 33 differed by a median 3% of the mean reaction energy (0.04 eV), and four by over 10%. On the same structures and one k-point, VASP differed from our DFT code by a mean 0.7% in both 173 reaction energies (0.01 eV) and 100 removal energies (0.03 eV).", "lowest_structure_in_r²SCAN+rVV10": "The added atoms lie on the surface, and break none of its back bonds.", "reaction_energies_eV (negative is downhill)": [{"reaction": "1/2 I₂(g) → I(surface)", "mean_from_the_starting_surface": {"r²SCAN+rVV10": -2.73, "RPBE": -1.93, "rev-vdW-DF2": -2.48}, "methods_on_its_sign": "they agree", "mean_from_1_to_3_in_the_cell": {"r²SCAN+rVV10": -2.71, "RPBE": -1.91, "rev-vdW-DF2": -2.48}}, {"reaction": "I(g) → I(surface)", "mean_from_the_starting_surface": {"r²SCAN+rVV10": -3.77, "RPBE": -2.92, "rev-vdW-DF2": -3.6}, "methods_on_its_sign": "they agree"}, {"reaction": "HI(g) → I(surface) + 1/2 H₂(g)", "mean_from_the_starting_surface": {"r²SCAN+rVV10": -2.68, "RPBE": -1.89, "rev-vdW-DF2": -2.47}, "methods_on_its_sign": "they agree"}], "taking_off_an_atom": {"about": "The energy to take one atom of the surface into the gas, alone or with ligands from within 5 Å. PET-MAD-S ranked up to 12 unlike atoms that have enough within that reach, mostly with only their own and the nearest others, and DFT relaxed what the easiest of those left behind. That had no further search, so each value is an upper bound on its reaction's energy in this cell. A lone atom was taken from a modified site. Bonds and moves are net changes, since a like atom can drop into the hole. Only these products were tried.", "from_this_surface": [{"leaves_as": "W(g)", "its_unpaired_electrons_in_r²SCAN+rVV10": 6, "energy_eV": {"r²SCAN+rVV10": 9.75, "RPBE": 8.91, "rev-vdW-DF2": 10.02}, "methods_on_the_sign": "they agree", "bonds_cut": {"W–W": 6, "W–I": 1}, "net_bonds_gained_by_the_rest": {"W–I": 1}, "atoms_tried": 3, "largest_move_of_the_rest_Å": 1.17}], "from_the_starting_surface": [{"leaves_as": "W(g)", "its_unpaired_electrons_in_r²SCAN+rVV10": 6, "energy_eV": {"r²SCAN+rVV10": 10.45, "RPBE": 9.5, "rev-vdW-DF2": 10.59}, "methods_on_the_sign": "they agree", "bonds_cut": {"W–W": 6}, "atoms_tried": 1, "largest_move_of_the_rest_Å": 0.06}]}, "the_modified_layer": {"about": "All in r²SCAN+rVV10, as means over each group. For the surface's own atoms, two numbers are the values before and after the modification. Bonds are judged by distance. A back bond joins two of the starting surface's atoms, other than H and terminal groups, and counts as broken once it's 25% longer or another atom has gone into it. ICOHP (more negative for a stronger covalent bond, and not a bond energy) and the bond order ICOBI come from our DFT code's own, still provisional projection, and compare only between bonds of the same elements. Bader's charges are left out where their basins are in doubt. Löwdin's depend on the projection, and show only trends.", "added_atoms": [{"atoms": "3 I, bonded to 3 W", "height_over_those_Å": 2.31, "Bader_charge_e": -0.43, "Löwdin_charge_e": 0.0, "I–W": {"length_Å": 2.864, "ICOHP_eV": -1.9, "ICOBI": 0.34}}], "lowest_and_highest_added_atom_over_the_starting_top_Å": [2.33, 2.34], "mean_distance_to_the_nearest_like_added_atom_Å": {"I": 4.51}, "the_surface's_atoms": [{"atoms": "9 W, bonded to 1 I of the added atoms", "rise_Å": 0.02, "Bader_charge_e": [-0.07, 0.07], "change_of_Löwdin_charge_e": 0.0, "back_bonds_an_atom": {"before": 6.0, "kept": 6.0}, "kept_back_bonds": {"to": "W", "length_Å": [2.717, 2.726], "ICOHP_eV": [-2.6, -2.52], "ICOBI": [0.621, 0.592]}}], "broken_back_bonds_in_the_cell": 0}, "levels_eV": {"work_function_before_and_after": {"r²SCAN+rVV10": [4.93, 4.1], "RPBE": [4.64, 3.88], "rev-vdW-DF2": [5.0, 4.18]}, "its_change": {"r²SCAN+rVV10": -0.83, "RPBE": -0.76, "rev-vdW-DF2": -0.82}}, "other_structures": {"others_that_r²SCAN+rVV10_relaxed_to_within_0.01_to_0.2_eV_a_cell": 4}, "structure": {"about": "Relaxed in r²SCAN+rVV10, in Cartesian Å, and without its 36 deepest atoms.", "cell": [[10.485, 0.0, 0.0], [-3.813, 8.088, 0.0], [0.0, 0.0, 28.0]], "added": ["I 3.13 0.78 13.21", "I 3.55 7.30 13.21", "I 8.32 4.60 13.21"], "others": ["W 7.59 6.10 10.90", "W 6.67 0.72 10.90", "W 2.38 6.06 10.90", "W -0.47 4.71 10.90", "W 4.28 2.03 10.89", "W 1.43 0.68 10.89", "W 7.16 3.35 10.89", "W 5.25 7.39 10.89", "W 0.02 7.38 10.88", "W 1.89 3.41 10.87", "W -0.92 2.00 10.86", "W 4.76 4.68 10.86", "W 5.24 0.00 8.72", "W -1.43 6.74 8.72", "W 8.10 1.35 8.72", "W 6.19 5.39 8.72", "W 3.33 4.04 8.72", "W 0.48 2.70 8.72", "W 2.86 1.34 8.71", "W 3.81 6.74 8.71", "W -1.91 4.05 8.71", "W 5.72 2.69 8.69", "W -3.81 8.08 8.69", "W 0.96 5.39 8.69"]}, "run_times": ["r²SCAN+rVV10 relaxation of the starting surface in our DFT code, with other functionals' single points (60 atoms): 1,754 s on 16 vCPUs (AMD EPYC).", "r²SCAN+rVV10 relaxations of a gas in our DFT code, with other functionals' single points, 5 runs (1 to 2 atoms): 29 to 745 s each on 8 vCPUs (AMD EPYC).", "relaxations with the treatment undone, on the learned potential PET-MAD-S (1.6): 19 s on 32 vCPUs (Intel Xeon).", "r²SCAN+rVV10 relaxations of the surfaces that products leave behind, in our DFT code, with other functionals' single points, 2 runs (59 to 62 atoms): 633 to 3,425 s each on 32 vCPUs (AMD EPYC, Intel Xeon).", "basin hopping on the learned potentials PET-MAD-XS and PET-MAD-S (1.6), 2 runs (63 atoms): 480 to 637 s each on 16 vCPUs (AMD EPYC, Intel Xeon).", "r²SCAN+rVV10 relaxations of a coverage's candidates in our DFT code, with other functionals' single points (63 atoms): 11,466 s on 32 vCPUs (Intel Xeon).", "relaxations with a learned potential, and not DFT (63 atoms): 1 s on one shared H100."]}